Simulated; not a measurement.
{"material": "monolayer PdS₂ on Ta(110)", "family": "contacts to monolayer semiconductors", "design": {"channel": "PdS2", "contact": "Ta", "face": null}, "system": "monolayer PdS₂ on Ta(110)", "channel": "PdS₂", "contact": "Ta", "contact_structure": "bcc", "contact_face": "(110)", "method": "One unstrained sheet on a slab of the contact, relaxed in r²SCAN+rVV10 by our DFT code, with 0.1 eV of Gaussian smearing, from a structure that the learned potential PET-MAD had chosen and relaxed. The free sheet's HSE06 band edges, with spin–orbit shifts from r²SCAN in VASP, are placed by the electrostatic potential at the sheet's innermost atoms. The values are the cells' weighted mean.", "check_against_measurements": {"summary": "Against published spectra of 18 monolayers on clean conductors (such as those of Bruix et al.), hole barriers were 0.20 eV off (root mean square, and 0.64 at worst), and the change from one channel to another 0.13 eV off, while three monolayer transistors' electron barriers (Xing et al. and Liu et al.) were 0.16 to 0.63 eV under the calculated ones. The change from one contact to another is much less sure: in those spectra it was 0.23 eV off, no better than predicting no change (0.20), and in devices, mostly of thicker flakes that were calculated as one sheet, it was 0.34 eV off against 0.42, a gain that rests on one laboratory's series, with only 5 of 14 large calculated changes measured at half their size or more. One more measured contact gave no result, as its relaxation didn't settle. A later comparison, with one spectrum each of MoSSe, WSSe, PtTe₂, phosphorene, arsenene and PbI₂ (such as that of Sakano et al.), was worse: their hole barriers were 0.38 eV off (0.73 for phosphorene), and a change of channel 0.41 eV, against 0.73 for predicting none. Beyond those, only the dichalcogenides of Mo and W, PtSe₂, InSe and GaSe were compared. The other properties, the metallic compounds and most of the other contacts weren't.", "properties": {"electron barrier": {"bar": "missed, with an error of 0.23 eV in a change of contact in spectra, against 0.20 for predicting no change, though it met the bar in devices and, over all the spectra, for a change of channel", "least_change_taken_as_resolved": "0.45 eV"}, "hole barrier": {"bar": "missed, with an error of 0.23 eV in a change of contact in spectra, against 0.20 for predicting no change, though it met the bar in devices and, over all the spectra, for a change of channel", "least_change_taken_as_resolved": "0.45 eV"}}, "failed": {"a barrier's change between two contacts, against spectra": "an error in a change of 0.23 eV, against a bar of 0.40 and 0.20 for predicting no change, though it beat that against devices"}}, "limits": "This is an ideal, clean and static contact to an undoped sheet, unlike a metal that is evaporated straight onto one. The free sheet's edges are moved rigidly, which leaves out the contact's screening of the gap and the mixing of their states. Barriers read from transistors can be far lower. Only pure Fe, Co and Ni have spin, and no charge density wave is looked for, though a contact's free top layer can relax into one. The sheet can shift one thin slab's work function by up to about 0.3 eV.", "caution": "Some of these results are doubtful; see the notes after them.", "definitions": "The electron barrier is the sheet's conduction edge less the Fermi level, and the hole barrier the Fermi level less its valence edge. The spacing is between the two facing planes of atoms. The work of separation parts the two without letting either relax.", "free_sheet": {"structure": "pentagonal", "lattice_A": [5.407, 5.526], "ionisation_energy_eV": 6.224, "electron_affinity_eV": 3.987}, "values": {"electron_barrier_eV": 1.325, "hole_barrier_eV": 0.912, "work_function_of_slab_underside_eV": 4.996, "vacuum_level_change_on_adding_sheet_eV": 0.495, "rigid_work_of_separation_J_per_m2": 6.168, "spacing_between_outer_planes_A": 1.801}, "cells": [{"contact_thickness": "4 planes", "contact_strains": [0.0046, -0.032], "area_A2": 89.64, "weight": 0.5, "values": {"electron_barrier_eV": 1.328, "hole_barrier_eV": 0.909, "work_function_of_slab_underside_eV": 4.997, "vacuum_level_change_on_adding_sheet_eV": 0.496, "rigid_work_of_separation_J_per_m2": 6.159, "spacing_between_outer_planes_A": 1.801}, "largest_force_eV_per_A": 0.037, "structure_from_learned_potential": {"cell_A": [[0.0, 5.526, 0.0], [-16.221, 0.0, 0.0], [0.0, 0.0, 26.079]], "symbols": ["S", "S", "Pd", "Pd", "S", "S", "S", "S", "Pd", "Pd", "S", "S", "S", "S", "Pd", "Pd", "S", "S", "Ta", "Ta", "Ta", "Ta", "Ta", "Ta", "Ta", "Ta", "Ta", "Ta", "Ta", "Ta", "Ta", "Ta", "Ta", "Ta", "Ta", "Ta", "Ta", "Ta", "Ta", "Ta", "Ta", "Ta", "Ta", "Ta", "Ta", "Ta", "Ta", "Ta", "Ta", "Ta", "Ta", "Ta", "Ta", "Ta", "Ta", "Ta", "Ta", "Ta", "Ta", "Ta", "Ta", "Ta", "Ta", "Ta", "Ta", "Ta"], "positions_A": [[-10.005, 3.128, 19.079], [-9.475, 6.719, 18.739], [-9.036, 6.524, 16.296], [-6.771, 10.158, 16.208], [-9.109, 9.577, 15.863], [-6.782, 7.282, 15.779], [-5.579, 4.874, 18.248], [-4.669, 6.666, 18.302], [-4.0, 5.257, 16.459], [-1.441, 9.067, 16.224], [-3.81, 8.524, 15.792], [-1.783, 6.047, 15.847], [0.354, 3.418, 17.67], [1.181, 6.97, 15.779], [1.432, 4.629, 16.119], [5.008, 7.514, 17.405], [4.053, 8.718, 15.695], [4.269, 5.884, 15.937], [-13.585, 3.674, 13.893], [-10.764, 4.666, 14.137], [-13.487, 0.9, 14.049], [-10.786, 1.884, 14.067], [-8.094, 2.813, 14.034], [-5.39, 3.67, 14.04], [-2.738, 4.58, 13.95], [-8.058, 0.049, 13.946], [-5.396, 0.885, 14.014], [-2.693, 1.819, 14.01], [0.001, 2.714, 14.046], [-0.049, -0.047, 14.053], [-14.869, 4.605, 11.662], [-12.166, 0.0, 11.662], [-14.869, 1.842, 11.662], [-12.166, 2.763, 11.662], [-9.462, 3.684, 11.662], [-6.759, 4.605, 11.662], [-4.055, 0.0, 11.662], [-9.462, 0.921, 11.662], [-6.759, 1.842, 11.662], [-4.055, 2.763, 11.662], [-1.352, 3.684, 11.662], [-1.352, 0.921, 11.662], [0.0, 0.0, 9.254], [-13.518, 0.921, 9.254], [0.0, 2.763, 9.254], [-13.518, 3.684, 9.254], [-10.814, 4.605, 9.254], [-8.11, 0.0, 9.254], [-5.407, 0.921, 9.254], [-10.814, 1.842, 9.254], [-8.11, 2.763, 9.254], [-5.407, 3.684, 9.254], [-2.704, 4.605, 9.254], [-2.704, 1.842, 9.254], [-1.352, 0.921, 7.0], [-14.869, 1.842, 7.0], [-1.352, 3.684, 7.0], [-14.869, 4.605, 7.0], [-12.166, 0.0, 7.0], [-9.462, 0.921, 7.0], [-6.759, 1.842, 7.0], [-12.166, 2.763, 7.0], [-9.462, 3.684, 7.0], [-6.759, 4.605, 7.0], [-4.055, 0.0, 7.0], [-4.055, 2.763, 7.0]]}, "structure_after_dft": {"cell_A": [[0.0, 5.526, 0.0], [-16.221, 0.0, 0.0], [0.0, 0.0, 26.079]], "symbols": ["S", "S", "Pd", "Pd", "S", "S", "S", "S", "Pd", "Pd", "S", "S", "S", "S", "Pd", "Pd", "S", "S", "Ta", "Ta", "Ta", "Ta", "Ta", "Ta", "Ta", "Ta", "Ta", "Ta", "Ta", "Ta", "Ta", "Ta", "Ta", "Ta", "Ta", "Ta", "Ta", "Ta", "Ta", "Ta", "Ta", "Ta", "Ta", "Ta", "Ta", "Ta", "Ta", "Ta", "Ta", "Ta", "Ta", "Ta", "Ta", "Ta", "Ta", "Ta", "Ta", "Ta", "Ta", "Ta", "Ta", "Ta", "Ta", "Ta", "Ta", "Ta"], "positions_A": [[-10.125, 3.023, 19.123], [-9.444, 6.704, 18.683], [-8.952, 6.761, 16.285], [-6.762, 10.248, 16.114], [-9.154, 9.671, 15.848], [-6.704, 7.406, 15.79], [-5.539, 4.84, 18.134], [-4.507, 6.525, 18.424], [-4.028, 5.405, 16.34], [-1.509, 9.06, 16.233], [-3.802, 8.512, 15.799], [-1.753, 6.018, 15.89], [0.275, 3.335, 17.665], [1.153, 6.908, 15.817], [1.312, 4.553, 16.066], [4.95, 7.414, 17.419], [4.0, 8.549, 15.599], [4.321, 5.788, 15.902], [-13.604, 3.718, 13.843], [-10.785, 4.6, 14.052], [-13.476, 0.941, 14.094], [-10.732, 1.83, 14.027], [-8.092, 2.855, 14.018], [-5.372, 3.675, 14.01], [-2.735, 4.561, 13.959], [-8.089, 0.094, 13.943], [-5.398, 0.886, 13.991], [-2.691, 1.786, 14.017], [-0.004, 2.724, 14.056], [-0.064, -0.04, 14.03], [-14.869, 4.605, 11.643], [-12.166, 0.0, 11.643], [-14.869, 1.842, 11.643], [-12.166, 2.763, 11.643], [-9.462, 3.684, 11.643], [-6.759, 4.605, 11.643], [-4.055, 0.0, 11.643], [-9.462, 0.921, 11.643], [-6.759, 1.842, 11.643], [-4.055, 2.763, 11.643], [-1.352, 3.684, 11.643], [-1.352, 0.921, 11.643], [0.0, 0.0, 9.301], [-13.518, 0.921, 9.301], [0.0, 2.763, 9.301], [-13.518, 3.684, 9.301], [-10.814, 4.605, 9.301], [-8.11, 0.0, 9.301], [-5.407, 0.921, 9.301], [-10.814, 1.842, 9.301], [-8.11, 2.763, 9.301], [-5.407, 3.684, 9.301], [-2.704, 4.605, 9.301], [-2.704, 1.842, 9.301], [-1.352, 0.921, 7.02], [-14.869, 1.842, 7.02], [-1.352, 3.684, 7.02], [-14.869, 4.605, 7.02], [-12.166, 0.0, 7.02], [-9.462, 0.921, 7.02], [-6.759, 1.842, 7.02], [-12.166, 2.763, 7.02], [-9.462, 3.684, 7.02], [-6.759, 4.605, 7.02], [-4.055, 0.0, 7.02], [-4.055, 2.763, 7.02]]}}, {"contact_thickness": "5 planes", "contact_strains": [0.0046, -0.032], "area_A2": 89.64, "weight": 0.5, "values": {"electron_barrier_eV": 1.322, "hole_barrier_eV": 0.915, "work_function_of_slab_underside_eV": 4.995, "vacuum_level_change_on_adding_sheet_eV": 0.494, "rigid_work_of_separation_J_per_m2": 6.177, "spacing_between_outer_planes_A": 1.802}, "largest_force_eV_per_A": 0.039, "structure_from_learned_potential": {"cell_A": [[0.0, 5.526, 0.0], [-16.221, 0.0, 0.0], [0.0, 0.0, 28.44]], "symbols": ["S", "S", "Pd", "Pd", "S", "S", "S", "S", "Pd", "Pd", "S", "S", "S", "S", "Pd", "Pd", "S", "S", "Ta", "Ta", "Ta", "Ta", "Ta", "Ta", "Ta", "Ta", "Ta", "Ta", "Ta", "Ta", "Ta", "Ta", "Ta", "Ta", "Ta", "Ta", "Ta", "Ta", "Ta", "Ta", "Ta", "Ta", "Ta", "Ta", "Ta", "Ta", "Ta", "Ta", "Ta", "Ta", "Ta", "Ta", "Ta", "Ta", "Ta", "Ta", "Ta", "Ta", "Ta", "Ta", "Ta", "Ta", "Ta", "Ta", "Ta", "Ta", "Ta", "Ta", "Ta", "Ta", "Ta", "Ta", "Ta", "Ta", "Ta", "Ta", "Ta", "Ta"], "positions_A": [[-9.991, 3.152, 21.44], [-9.447, 6.745, 21.112], [-9.03, 6.528, 18.669], [-6.772, 10.159, 18.585], [-9.108, 9.582, 18.237], [-6.78, 7.288, 18.151], [-5.586, 4.882, 20.626], [-4.679, 6.674, 20.673], [-4.006, 5.259, 18.838], [-1.442, 9.069, 18.602], [-3.811, 8.528, 18.169], [-1.784, 6.049, 18.226], [0.343, 3.422, 20.058], [1.182, 6.964, 18.16], [1.427, 4.621, 18.502], [5.019, 7.519, 19.783], [4.054, 8.721, 18.077], [4.274, 5.886, 18.316], [-13.585, 3.672, 16.271], [-10.764, 4.668, 16.514], [-13.487, 0.898, 16.429], [-10.786, 1.885, 16.443], [-8.094, 2.816, 16.408], [-5.389, 3.671, 16.416], [-2.738, 4.582, 16.327], [-8.057, 0.051, 16.32], [-5.395, 0.886, 16.388], [-2.693, 1.819, 16.388], [0.001, 2.712, 16.426], [-0.048, -0.05, 16.433], [-14.869, 4.605, 14.042], [-12.166, 0.0, 14.042], [-14.869, 1.842, 14.042], [-12.166, 2.763, 14.042], [-9.462, 3.684, 14.042], [-6.759, 4.605, 14.042], [-4.055, 0.0, 14.042], [-9.462, 0.921, 14.042], [-6.759, 1.842, 14.042], [-4.055, 2.763, 14.042], [-1.352, 3.684, 14.042], [-1.352, 0.921, 14.042], [0.0, 0.0, 11.66], [-13.518, 0.921, 11.66], [0.0, 2.763, 11.66], [-13.518, 3.684, 11.66], [-10.814, 4.605, 11.66], [-8.11, 0.0, 11.66], [-5.407, 0.921, 11.66], [-10.814, 1.842, 11.66], [-8.11, 2.763, 11.66], [-5.407, 3.684, 11.66], [-2.704, 4.605, 11.66], [-2.704, 1.842, 11.66], [-1.352, 0.921, 9.247], [-14.869, 1.842, 9.247], [-1.352, 3.684, 9.247], [-14.869, 4.605, 9.247], [-12.166, 0.0, 9.247], [-9.462, 0.921, 9.247], [-6.759, 1.842, 9.247], [-12.166, 2.763, 9.247], [-9.462, 3.684, 9.247], [-6.759, 4.605, 9.247], [-4.055, 0.0, 9.247], [-4.055, 2.763, 9.247], [-2.704, 1.842, 7.0], [0.0, 2.763, 7.0], [-2.704, 4.605, 7.0], [0.0, 0.0, 7.0], [-13.518, 0.921, 7.0], [-10.814, 1.842, 7.0], [-8.11, 2.763, 7.0], [-13.518, 3.684, 7.0], [-10.814, 4.605, 7.0], [-8.11, 0.0, 7.0], [-5.407, 0.921, 7.0], [-5.407, 3.684, 7.0]]}, "structure_after_dft": {"cell_A": [[0.0, 5.526, 0.0], [-16.221, 0.0, 0.0], [0.0, 0.0, 28.44]], "symbols": ["S", "S", "Pd", "Pd", "S", "S", "S", "S", "Pd", "Pd", "S", "S", "S", "S", "Pd", "Pd", "S", "S", "Ta", "Ta", "Ta", "Ta", "Ta", "Ta", "Ta", "Ta", "Ta", "Ta", "Ta", "Ta", "Ta", "Ta", "Ta", "Ta", "Ta", "Ta", "Ta", "Ta", "Ta", "Ta", "Ta", "Ta", "Ta", "Ta", "Ta", "Ta", "Ta", "Ta", "Ta", "Ta", "Ta", "Ta", "Ta", "Ta", "Ta", "Ta", "Ta", "Ta", "Ta", "Ta", "Ta", "Ta", "Ta", "Ta", "Ta", "Ta", "Ta", "Ta", "Ta", "Ta", "Ta", "Ta", "Ta", "Ta", "Ta", "Ta", "Ta", "Ta"], "positions_A": [[-10.13, 3.034, 21.497], [-9.446, 6.714, 21.067], [-8.937, 6.761, 18.672], [-6.763, 10.254, 18.497], [-9.145, 9.681, 18.222], [-6.7, 7.404, 18.165], [-5.522, 4.833, 20.506], [-4.498, 6.523, 20.791], [-4.028, 5.406, 18.704], [-1.499, 9.07, 18.602], [-3.795, 8.518, 18.173], [-1.75, 6.018, 18.258], [0.277, 3.343, 20.037], [1.157, 6.904, 18.189], [1.33, 4.553, 18.442], [4.963, 7.424, 19.784], [3.999, 8.552, 17.971], [4.331, 5.794, 18.272], [-13.599, 3.717, 16.208], [-10.786, 4.59, 16.423], [-13.473, 0.94, 16.464], [-10.733, 1.82, 16.397], [-8.095, 2.848, 16.395], [-5.375, 3.674, 16.386], [-2.732, 4.562, 16.326], [-8.095, 0.089, 16.314], [-5.398, 0.887, 16.363], [-2.69, 1.788, 16.393], [-0.0, 2.723, 16.428], [-0.06, -0.044, 16.404], [-14.869, 4.605, 14.018], [-12.166, 0.0, 14.018], [-14.869, 1.842, 14.018], [-12.166, 2.763, 14.018], [-9.462, 3.684, 14.018], [-6.759, 4.605, 14.018], [-4.055, 0.0, 14.018], [-9.462, 0.921, 14.018], [-6.759, 1.842, 14.018], [-4.055, 2.763, 14.018], [-1.352, 3.684, 14.018], [-1.352, 0.921, 14.018], [0.0, 0.0, 11.662], [-13.518, 0.921, 11.662], [0.0, 2.763, 11.662], [-13.518, 3.684, 11.662], [-10.814, 4.605, 11.662], [-8.11, 0.0, 11.662], [-5.407, 0.921, 11.662], [-10.814, 1.842, 11.662], [-8.11, 2.763, 11.662], [-5.407, 3.684, 11.662], [-2.704, 4.605, 11.662], [-2.704, 1.842, 11.662], [-1.352, 0.921, 9.301], [-14.869, 1.842, 9.301], [-1.352, 3.684, 9.301], [-14.869, 4.605, 9.301], [-12.166, 0.0, 9.301], [-9.462, 0.921, 9.301], [-6.759, 1.842, 9.301], [-12.166, 2.763, 9.301], [-9.462, 3.684, 9.301], [-6.759, 4.605, 9.301], [-4.055, 0.0, 9.301], [-4.055, 2.763, 9.301], [-2.704, 1.842, 7.027], [0.0, 2.763, 7.027], [-2.704, 4.605, 7.027], [0.0, 0.0, 7.027], [-13.518, 0.921, 7.027], [-10.814, 1.842, 7.027], [-8.11, 2.763, 7.027], [-13.518, 3.684, 7.027], [-10.814, 4.605, 7.027], [-8.11, 0.0, 7.027], [-5.407, 0.921, 7.027], [-5.407, 3.684, 7.027]]}}], "notes_on_the_results": {"notes": ["a bond in the sheet has changed by over 10%, so the barriers only say where the free sheet's edges would lie"]}, "run_times": ["starting structure from the learned potential PET-MAD, 2 runs (66 to 78 atoms): 57 to 128 s each on 16 vCPUs (AMD EPYC, Intel Xeon).", "r²SCAN+rVV10 relaxation in our DFT code, 2 runs (66 to 78 atoms): 917 to 954 s each on 16 vCPUs (AMD EPYC).", "r²SCAN+rVV10 single point in our DFT code (66 atoms): 288 s on 16 vCPUs (Intel Xeon).", "r²SCAN+rVV10 single points on the whole and its two parts in our DFT code, 2 runs (66 to 78 atoms): 246 to 295 s each on 16 vCPUs (Intel Xeon).", "r²SCAN+rVV10 single point in our DFT code (78 atoms): 133 s on 60 vCPUs (Intel Xeon)."]}